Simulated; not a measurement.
{"formula": "Tl2Zr3OF12", "space_group": "R-3m", "property": "dielectric response", "method": {"name": "r²SCAN perturbation theory, at 0 K", "program": "dft", "known_error": "In our tests against measurements, in r²SCAN, electronic permittivities under 5, in transition metals' compounds, were typically 10% off (4 crystals), and static ones under 20 were 4% off (85, mostly measured at room temperature)."}, "notes": ["The indices and the reflectance, at normal incidence, hold well below the gap and above the vibrations, and the polarisability is by Clausius and Mossotti's relation. A single permittivity is a mean over directions, and the single index and the reflectance follow from the mean electronic permittivity. The principal indices are listed lowest first, and the birefringence is their spread.", "Tensors have x along a and y in the plane of a and b, and a Born tensor is that of the atom at its site's listed position, with a row for each direction of the field. An element's sites are numbered in the structure's order.", "The listed frequencies are harmonic, at Γ and transverse, with each degenerate set given once. Stability away from Γ wasn't calculated.", "The values leave out spin–orbit coupling.", "The remaining notes are on the crystal's structure and ground state.", "The gap of a halide in r²SCAN is typically 25 to 35% too narrow, by our tests."], "structure": {"cell": {"a": 7.742, "c": 29.855}, "sites": [["Tl", "3a", 0, 0, 0], ["Tl", "3b", 0, 0, 0.5], ["Tl", "6c", 0, 0, 0.1387], ["Zr", "18h", 0.1511, 0.8489, 0.2729], ["O", "6c", 0, 0, 0.2878], ["F", "18f", 0.3517, 0, 0], ["F", "18h", 0.1118, 0.8882, 0.5947], ["F", "18h", 0.1435, 0.8565, 0.2062], ["F", "18h", 0.1645, 0.8355, 0.9254]], "relaxed_in": "r²SCAN", "starting_structure": "a measured one from the Crystallography Open Database"}, "values": {"static_permittivity": 15.5, "electronic_permittivity": 2.96, "ionic_permittivity": 12.6, "refractive_index": 1.72, "principal_refractive_indices": [1.718, 1.718, 1.722], "birefringence": 0.003, "reflectance_below_the_gap": 0.07, "electronic_polarisability_Å3_per_formula_unit": 24.3, "static_permittivity_tensor": [[15.0, 0, 0], [0, 15.0, 0], [0, 0, 16.7]], "electronic_permittivity_tensor": [[2.95, 0, 0], [0, 2.95, 0], [0, 0, 2.96]], "born_charges_e": [{"site": "Tl1", "mean": 1.89, "tensor": [[2.31, 0, 0], [0, 2.31, 0], [0, 0, 1.05]]}, {"site": "Tl2", "mean": 1.8, "tensor": [[1.77, 0, 0], [0, 1.77, 0], [0, 0, 1.85]]}, {"site": "Tl3", "mean": 1.72, "tensor": [[1.48, 0, 0], [0, 1.48, 0], [0, 0, 2.21]]}, {"site": "Zr", "mean": 5.01, "tensor": [[5.3, -0.53, -0.17], [-0.53, 4.69, 0.1], [0.03, -0.02, 5.04]]}, {"site": "O", "mean": -2.23, "tensor": [[-2.83, 0, 0], [0, -2.83, 0], [0, 0, -1.01]]}, {"site": "F1", "mean": -1.34, "tensor": [[-1.36, 0, 0], [0, -0.76, -0.36], [0, -0.2, -1.91]]}, {"site": "F2", "mean": -1.43, "tensor": [[-1.22, -0.85, -0.02], [-0.85, -2.2, 0.01], [-0.03, 0.02, -0.86]]}, {"site": "F3", "mean": -1.37, "tensor": [[-1.07, 0.26, 0.02], [0.26, -0.77, -0.01], [-0.05, 0.03, -2.28]]}, {"site": "F4", "mean": -1.31, "tensor": [[-1.49, -0.07, -0.25], [-0.07, -1.58, 0.14], [-0.16, 0.09, -0.87]]}], "infrared_active_frequencies_cm-1": [26, 32, 46, 49, 64, 73, 114, 130, 138, 158, 173, 197, 203, 217, 231, 248, 286, 297, 305, 312, 324, 328, 373, 392, 400, 418, 445, 450, 495, 521, 652], "permittivity_that_each_adds": [1.32, 2.0, 0.18, 0.02, 2.05, 0.81, 0.01, 0.01, 0.0, 2.75, 0.01, 0.06, 0.08, 0.0, 0.75, 0.09, 0.0, 0.12, 0.24, 0.11, 0.59, 0.0, 0.26, 0.07, 0.33, 0.0, 0.04, 0.51, 0.09, 0.02, 0.07], "other_optical_frequencies_cm-1": [35, 45, 69, 112, 114, 123, 135, 146, 169, 170, 173, 175, 177, 188, 214, 223, 244, 256, 274, 280, 290, 297, 313, 328, 329, 337, 337, 357, 373, 381, 394, 410, 411, 426, 498, 504, 529, 570, 658], "highest_polar_longitudinal_frequency_cm-1": 673}, "ground_state": {"method": "r²SCAN", "program": "dft", "energy_above_hull_meV_per_atom": 0, "magnetic_order": "none"}, "notes_on_the_results": {"notes": ["Of the 12.6 that the ions add to the mean permittivity, 2.75 comes from the vibration at 158 cm⁻¹ (kinetic energy 76% F and 23% Zr), 2.05 from that at 64 cm⁻¹ (68% Tl and 21% F) and 2.00 from that at 32 cm⁻¹ (78% Tl, 11% F and 11% Zr). The lowest vibration that adds 0.1 or more is at 26 cm⁻¹ (86% Tl), and adds 1.32. The polar vibrations' mean frequency, weighted by what each adds and taken over inverse squares, is 51 cm⁻¹.", "The lowest optical vibration's kinetic energy is 86% Tl, and the highest one's 76% O and 21% F.", "The structure's symmetry forbids piezoelectricity."]}, "run_times": {"this_property": ["r²SCAN DFPT Γ-point phonons, permittivity and Born charges with their ground state (36 atoms, 25 k-points, further k-points of its own for the field's response): 98 s on 16 vCPUs (Intel Xeon)."]}}